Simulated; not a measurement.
{"material": "amorphous Si₀.₆Ge₀.₄O₁.₄₅N₀.₃₆ on GaN", "family": "amorphous insulators on GaN and silicon carbide", "design": {"channel": "GaN", "host": "Si", "guest": "Ge", "share": 0.4, "nitrogen": 0.2}, "what": "one cell of amorphous Si₀.₆Ge₀.₄O₁.₄₅N₀.₃₆", "formula": "Ge17N16O60Si25", "method": "Quenched from the melt with the learned potential PET-MAD, which also gave the vibrations, and relaxed with its cell in r²SCAN (our DFT code). The gap with vibrations is from one snapshot, so its difference from the gap at rest is noisy. A gap is at Γ. It passes over one filled level for every 20 anions, and up to as many empty ones that are spread over fewer than ten atoms. The optical permittivity is from r²SCAN in VASP.", "check_against_measurements": {"summary": "Barriers for holes were compared with 18 photoemission values from three groups, mostly of simple oxides on GaN. A change of insulator within one group's values was 0.63 eV off, against 1.03 eV for predicting no change, but among the metal oxides alone it was hardly better than predicting no change. Barriers for electrons failed the same check (1.6 eV off, no better than no change), and oxynitrides, the interface's own dipole and the other properties are unchecked.", "properties": {"barrier for holes": {"bar": "missed, with an error in a change of 0.63 eV, where 0.5 was allowed and predicting no change gives 1.03", "least_change_taken_as_resolved": "0.65 eV"}}, "failed": {"barrier for electrons": "an error in a change of 1.63 eV, against a bar of 0.50 and 1.60 for predicting no change"}}, "known_limit": "Against 12 measured cases on GaN and SiC, ten of this method's conduction edges were within about 0.8 eV, as often high as low. MgO's was about 3 eV too low, and that of an oxide of Al and Ti 1.5 eV too high. So a change in the barrier for electrons between insulators was no better than predicting none.", "caveats": ["By our own rule, a cell is partly crystallised if its cations' strongest Bragg peak is over half a perfect crystal's. Glassy ones have 0.15 to 0.4 of it, and some lie between.", "The hybrid's gaps of these glasses can miss those of real films by about 2 eV either way. Silica's is 9.9 eV against a measured 8.9 (Afanas'ev and Stesmans, 2000), and MgO's barriers on GaN are 2.3 eV for holes and 0.1 for electrons, against a measured 1.2 and 2.8 (Supardan and colleagues, 2019)."], "quench_ps": 14.7, "partly_crystallised": false, "density_g_cm3": 3.171, "optical_permittivity_zz": 2.753, "gap_ev": {"r2scan": 3.109, "hse06": 4.064, "dielectric_dependent_pbe0": 5.845, "dielectric_dependent_pbe0_with_vibrations": 5.738}, "cations": {"Ge": {"anions_around": 4.0, "median_bond_angstrom": 1.77}, "Si": {"anions_around": 4.0, "median_bond_angstrom": 1.631}}, "largest_force_left_ev_angstrom": 0.044, "structure_from_learned_potential": {"lattice_angstrom": [[11.905, 0.0, 0.0], [0.0, 11.905, 0.0], [0.0, 0.0, 11.905]], "sites_fractional": [["Ge", 0.1899, 0.2761, 0.3141], ["O", 0.8175, 0.7352, 0.0492], ["Ge", 0.4044, 0.1749, 0.9756], ["O", 0.4595, 0.0925, 0.3155], ["O", 0.5525, 0.6722, 0.3779], ["N", 0.5329, 0.9099, 0.9236], ["O", 0.3807, 0.316, 0.0185], ["Si", 0.6748, 0.2676, 0.1235], ["O", 0.286, 0.3539, 0.3897], ["Ge", 0.0516, 0.4961, 0.2146], ["N", 0.523, 0.3366, 0.6537], ["O", 0.2877, 0.1871, 0.627], ["N", 0.7012, 0.1772, 0.0217], ["N", 0.0025, 0.5812, 0.9352], ["Si", 0.6345, 0.6585, 0.271], ["O", 0.6947, 0.2477, 0.5288], ["O", 0.1274, 0.144, 0.7795], ["O", 0.7215, 0.5637, 0.75], ["O", 0.2076, 0.9191, 0.8584], ["O", 0.6174, 0.6831, 0.5919], ["O", 0.0697, 0.9898, 0.3476], ["O", 0.4093, 0.4847, 0.5216], ["O", 0.5104, 0.2783, 0.4263], ["O", 0.1686, 0.5596, 0.146], ["O", 0.8739, 0.2185, 0.6493], ["Ge", 0.525, 0.7556, 0.5003], ["Si", 0.4452, 0.3722, 0.1232], ["O", 0.1921, 0.479, 0.5443], ["Ge", 0.1898, 0.9939, 0.9828], ["Si", 0.1419, 0.6566, 0.3769], ["Si", 0.6469, 0.8934, 0.8315], ["O", 0.4234, 0.2929, 0.2308], ["Si", 0.5436, 0.9564, 0.058], ["O", 0.4576, 0.8722, 0.1282], ["O", 0.2211, 0.8447, 0.6502], ["O", 0.4354, 0.7038, 0.9809], ["Si", 0.7919, 0.1566, 0.5505], ["Si", 0.4806, 0.7832, 0.8786], ["O", 0.63, 0.212, 0.243], ["O", 0.7312, 0.7571, 0.2709], ["O", 0.1586, 0.7079, 0.4995], ["Ge", 0.9756, 0.2906, 0.5287], ["Ge", 0.8011, 0.7647, 0.4575], ["O", 0.3781, 0.7975, 0.7918], ["Si", 0.2891, 0.5717, 0.2078], ["O", 0.4751, 0.1963, 0.8483], ["N", 0.2608, 0.1301, 0.9732], ["N", 0.9065, 0.9153, 0.1909], ["Si", 0.3734, 0.0834, 0.5981], ["N", 0.266, 0.5768, 0.3488], ["Ge", 0.2342, 0.837, 0.2133], ["N", 0.6037, 0.7481, 0.8139], ["O", 0.9421, 0.8069, 0.4226], ["Ge", 0.8339, 0.2538, 0.7903], ["Si", 0.5592, 0.2443, 0.5481], ["Si", 0.1537, 0.1699, 0.6509], ["Si", 0.5101, 0.2178, 0.304], ["Si", 0.2568, 0.7281, 0.5919], ["Ge", 0.1211, 0.1903, 0.9193], ["N", 0.5595, 0.8986, 0.4885], ["O", 0.1006, 0.0693, 0.572], ["Si", 0.9185, 0.5158, 0.4292], ["Si", 0.8049, 0.4605, 0.2235], ["Ge", 0.7751, 0.0802, 0.944], ["O", 0.3305, 0.7082, 0.1773], ["O", 0.2023, 0.8886, 0.0828], ["O", 0.0615, 0.0691, 0.9875], ["O", 0.6955, 0.538, 0.2513], ["N", 0.9141, 0.5287, 0.1565], ["O", 0.1125, 0.3549, 0.2171], ["O", 0.3877, 0.4942, 0.1557], ["N", 0.1212, 0.7675, 0.2813], ["O", 0.6135, 0.9466, 0.711], ["N", 0.8641, 0.3973, 0.8218], ["O", 0.2467, 0.1432, 0.2869], ["O", 0.759, 0.5359, 0.9731], ["O", 0.8601, 0.4263, 0.3435], ["O", 0.3123, 0.9275, 0.2935], ["Si", 0.2901, 0.8942, 0.755], ["N", 0.7653, 0.9481, 0.8827], ["O", 0.3205, 0.4306, 0.717], ["Si", 0.334, 0.0511, 0.3445], ["Si", 0.4526, 0.7388, 0.1098], ["O", 0.4821, 0.0811, 0.0642], ["O", 0.8366, 0.6146, 0.4668], ["O", 0.9449, 0.4314, 0.5344], ["Si", 0.6036, 0.9909, 0.5839], ["O", 0.3589, 0.9996, 0.7042], ["O", 0.086, 0.2328, 0.4095], ["O", 0.7805, 0.3462, 0.158], ["O", 0.5774, 0.3655, 0.0966], ["O", 0.7348, 0.0358, 0.559], ["O", 0.0743, 0.3269, 0.9357], ["O", 0.5554, 0.6719, 0.1606], ["O", 0.6676, 0.9299, 0.1136], ["O", 0.8916, 0.1528, 0.8769], ["Ge", 0.0085, 0.4491, 0.8664], ["Si", 0.4399, 0.4548, 0.6535], ["O", 0.5006, 0.5565, 0.7217], ["N", 0.901, 0.168, 0.4569], ["Si", 0.7438, 0.4766, 0.8531], ["N", 0.5153, 0.1113, 0.5843], ["Ge", 0.7862, 0.8395, 0.15], ["O", 0.2421, 0.6318, 0.687], ["Ge", 0.883, 0.6043, 0.0222], ["Ge", 0.9939, 0.8664, 0.2987], ["Si", 0.292, 0.4747, 0.4513], ["Ge", 0.0332, 0.0903, 0.4419], ["N", 0.039, 0.5575, 0.3585], ["O", 0.3809, 0.7296, 0.5351], ["O", 0.0993, 0.4679, 0.751], ["O", 0.6319, 0.3978, 0.8653], ["Ge", 0.5745, 0.2859, 0.7904], ["O", 0.6949, 0.2027, 0.7679], ["O", 0.3225, 0.0387, 0.4788], ["Si", 0.6118, 0.6396, 0.7196], ["Si", 0.2075, 0.5003, 0.6805], ["O", 0.0882, 0.2844, 0.6209]]}, "structure_after_r2scan": {"lattice_angstrom": [[11.598, 0.491, 0.01], [0.491, 11.572, -0.177], [0.01, -0.177, 12.201]], "sites_fractional": [["Ge", 0.2034, 0.2826, 0.3215], ["O", 0.7817, 0.7101, 0.0739], ["Ge", 0.4028, 0.1868, 0.9696], ["O", 0.4697, 0.0628, 0.3059], ["O", 0.5419, 0.6654, 0.3844], ["N", 0.535, 0.907, 0.9206], ["O", 0.3824, 0.3287, 0.0242], ["Si", 0.6924, 0.249, 0.1388], ["O", 0.2974, 0.3618, 0.3942], ["Ge", 0.051, 0.5012, 0.2206], ["N", 0.5122, 0.3273, 0.6498], ["O", 0.3, 0.1763, 0.6157], ["N", 0.7391, 0.1724, 0.0278], ["N", 0.9756, 0.5834, 0.9285], ["Si", 0.6241, 0.6618, 0.2757], ["O", 0.6937, 0.2434, 0.5296], ["O", 0.1364, 0.13, 0.7571], ["O", 0.7202, 0.5304, 0.7576], ["O", 0.2282, 0.9156, 0.8784], ["O", 0.6183, 0.6479, 0.5962], ["O", 0.0471, 0.0114, 0.3121], ["O", 0.4056, 0.4986, 0.5258], ["O", 0.5049, 0.2451, 0.4265], ["O", 0.1633, 0.566, 0.1521], ["O", 0.8827, 0.2184, 0.65], ["Ge", 0.5347, 0.7397, 0.5116], ["Si", 0.4502, 0.3647, 0.133], ["O", 0.1803, 0.4969, 0.5346], ["Ge", 0.1904, 0.0061, 0.9913], ["Si", 0.1312, 0.6782, 0.377], ["Si", 0.6618, 0.8738, 0.8447], ["O", 0.4239, 0.276, 0.2301], ["Si", 0.5286, 0.9608, 0.0527], ["O", 0.4226, 0.8914, 0.1053], ["O", 0.214, 0.8669, 0.6631], ["O", 0.4427, 0.7019, 0.9816], ["Si", 0.8071, 0.16, 0.5515], ["Si", 0.4856, 0.7761, 0.8794], ["O", 0.6401, 0.1828, 0.2447], ["O", 0.7223, 0.7506, 0.2996], ["O", 0.1563, 0.7429, 0.4928], ["Ge", 0.9781, 0.3113, 0.5237], ["Ge", 0.7706, 0.7941, 0.4295], ["O", 0.3851, 0.7833, 0.7887], ["Si", 0.2861, 0.5799, 0.211], ["O", 0.4652, 0.1964, 0.8409], ["N", 0.2631, 0.1363, 0.9644], ["N", 0.897, 0.9235, 0.1457], ["Si", 0.394, 0.0637, 0.6038], ["N", 0.2631, 0.5926, 0.3493], ["Ge", 0.2129, 0.8501, 0.2201], ["N", 0.6137, 0.7342, 0.8147], ["O", 0.8835, 0.8791, 0.3991], ["Ge", 0.8346, 0.2292, 0.7878], ["Si", 0.5586, 0.2281, 0.5477], ["Si", 0.1614, 0.1662, 0.6333], ["Si", 0.5148, 0.1918, 0.3011], ["Si", 0.2513, 0.7511, 0.5905], ["Ge", 0.1308, 0.1922, 0.892], ["N", 0.6394, 0.8586, 0.5084], ["O", 0.1171, 0.0732, 0.5404], ["Si", 0.9119, 0.5457, 0.4364], ["Si", 0.8027, 0.4561, 0.2326], ["Ge", 0.8101, 0.0604, 0.9557], ["O", 0.3146, 0.7167, 0.1684], ["O", 0.1754, 0.9227, 0.1039], ["O", 0.0582, 0.0901, 0.9707], ["O", 0.6802, 0.5348, 0.239], ["N", 0.9103, 0.5113, 0.1582], ["O", 0.1306, 0.3581, 0.218], ["O", 0.3961, 0.4953, 0.1718], ["N", 0.0967, 0.7832, 0.2802], ["O", 0.6668, 0.9358, 0.727], ["N", 0.8635, 0.3695, 0.8387], ["O", 0.2513, 0.1343, 0.3184], ["O", 0.7414, 0.5144, 0.9847], ["O", 0.8473, 0.456, 0.3584], ["O", 0.3112, 0.9085, 0.3063], ["Si", 0.2973, 0.8958, 0.7643], ["N", 0.775, 0.9102, 0.9316], ["O", 0.3049, 0.438, 0.708], ["Si", 0.348, 0.0308, 0.3559], ["Si", 0.437, 0.7516, 0.1059], ["O", 0.4884, 0.0984, 0.0582], ["O", 0.8383, 0.6628, 0.4819], ["O", 0.9389, 0.458, 0.5388], ["Si", 0.6502, 0.9772, 0.6017], ["O", 0.3781, 0.9891, 0.7121], ["O", 0.082, 0.2585, 0.4032], ["O", 0.79, 0.3252, 0.1932], ["O", 0.5864, 0.3482, 0.1104], ["O", 0.7714, 0.03, 0.5668], ["O", 0.1, 0.3387, 0.9001], ["O", 0.5417, 0.7011, 0.1759], ["O", 0.6423, 0.9237, 0.1228], ["O", 0.8889, 0.098, 0.8411], ["Ge", 0.0001, 0.4536, 0.8518], ["Si", 0.4296, 0.457, 0.6529], ["O", 0.4923, 0.5513, 0.7291], ["N", 0.9033, 0.1894, 0.4542], ["Si", 0.7348, 0.452, 0.8666], ["N", 0.5384, 0.0886, 0.5924], ["Ge", 0.7824, 0.8594, 0.0793], ["O", 0.2323, 0.6482, 0.6735], ["Ge", 0.8664, 0.5842, 0.0278], ["Ge", 0.96, 0.8917, 0.2721], ["Si", 0.29, 0.4896, 0.4506], ["Ge", 0.0383, 0.1081, 0.4204], ["N", 0.0299, 0.5777, 0.36], ["O", 0.3859, 0.7575, 0.546], ["O", 0.0757, 0.496, 0.7336], ["O", 0.6174, 0.3833, 0.8726], ["Ge", 0.5667, 0.2789, 0.784], ["O", 0.6932, 0.189, 0.7603], ["O", 0.3601, 0.0063, 0.4853], ["Si", 0.6122, 0.6181, 0.7242], ["Si", 0.19, 0.5175, 0.669], ["O", 0.0927, 0.2914, 0.6155]]}, "run_times": ["r²SCAN and HSE06 on the channel's crystal in our DFT code (4 atoms): 11 s on 16 vCPUs (Intel Xeon).", "melt, quench and vibrations of the glass with PET-MAD, 6 runs (118 atoms): 2,638 to 5,033 s each on 4 vCPUs (AMD EPYC).", "r²SCAN relaxation of the glass in our DFT code, 6 runs (118 atoms): 192 to 680 s each on 16 vCPUs (AMD EPYC, Intel Xeon).", "levels of the glass in our DFT code, once with HSE06 and twice with dielectric-dependent PBE0, 6 runs (118 atoms): 280 to 522 s each on 16 vCPUs (AMD EPYC, Intel Xeon).", "melt and quench of the insulator on the channel with PET-MAD, 10 runs (303 atoms): 642 to 4,480 s each on 16 vCPUs (AMD EPYC, Intel Xeon).", "r²SCAN relaxation of the stack in our DFT code, 10 runs (393 atoms): 382 to 1,134 s each on 16 vCPUs (AMD EPYC, Intel Xeon)."]}